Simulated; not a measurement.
{"fragment": "SiClN(C(CH3)(NCH(CH3)2))(CH(CH3)2)", "formula": "SiC8H17N2Cl", "face": "NiSi(111)", "about": "Part of a network of reactions for the thermal atomic layer deposition of NiSi on itself. The slab was cut from the crystal at rev-vdW-DF2's lattice (a = 5.156, b = 3.364, c = 5.600 Å), and is 8.2 Å thick, with its lowest 57% of atoms held and Ni and Si outermost. In rev-vdW-DF2 it had the lowest surface energy, by only 1 to 3%, of 39 endings of 9 low-index faces that aren't polar, each in its smallest cell, at chemical potentials midway between those of the film's equilibria with its two neighbouring solids. In rev-vdW-DF2's tests of this slab with Cl, CO and an adatom, a finer k-mesh than the energies' moved an energy of adsorption by up to 0.01 eV (0.8%), a wider cell (where the site was the same) by 0.009 eV (0.7%), and more held layers by 0.03 eV (2.3%), where the percentages are of those energies' mean size.", "method": "Plane-wave PAW DFT. rev-vdW-DF2 made the structures and vibrations, from starts that learned potentials proposed, and r²SCAN+rVV10, optB88-vdW and RPBE are single points on those structures. optB88-vdW is close kin to rev-vdW-DF2, so their agreement shows little, and RPBE has no dispersion, so it binds large fragments too weakly. A star marks what is adsorbed. Each fragment is alone in its cell on a clean face, where a film that grows is crowded and rough. Energies are electronic, with no zero-point energy unless they say so. The slab is Ni56Si64, with its lowest 68 atoms held, in a cell of 1.54 nm² by 27.5 Å, with a dipole correction. Its k-mesh is 2×2 shifted for structures and 3×3 shifted for energies, which are extrapolated from a Gaussian smearing of 0.2 eV. Each energy had a search for lower electronic states. rev-vdW-DF2's also tested for a magnet, and the other methods have spin only where it found one. Free molecules and solids were relaxed in rev-vdW-DF2 too, in cells and meshes of their own, and each method has one cutoff for them and the slab. Atoms count as bonded within 1.22 times the sum of their covalent radii plus 0.1 Å, and hollows of different stacking aren't told apart. Wavenumbers are with the slab held still, so by the reduced mass the stretch of a bond to one of its atoms is too low, by up to about half where that atom is much the lighter.", "search": "The learned potential PET-MAD relaxed 112 starts, which were made by docking it at random sites. It then tried 96 changes to the lowest. Another learned potential relaxed 144 more starts. DFT relaxed 4 of the proposed structures.", "known_errors": ["Against 9 binding energies of H, O and small molecules on Ru, Rh and Ir, derived from measurements, the mean absolute error was 0.33 eV (29% of the mean size) in rev-vdW-DF2, 0.49 (43%) in r²SCAN+rVV10, 0.33 (29%) in optB88-vdW and 0.29 (25%) in RPBE. In rev-vdW-DF2, all of them were too strong. RPBE's error is mostly that of NH₃ and two alkanes, which it binds too weakly or not at all. In rev-vdW-DF2, 7 differences between them of over 0.2 eV (0.61 on average) were 25% off, and 100% had the right sign. So rev-vdW-DF2 missed our pass mark (0.2 eV and 25%, with differences under 50% off and 85% right in sign). Trends between faces are barely tested. No measured case had a halogen, a precursor or a large ligand, or was on Mo or a compound.", "A random 75 early fragments were searched again, about three times as hard and from another seed. In rev-vdW-DF2 that found a state over 0.1 eV lower (3% of a mean formation energy) in 6 of them, by at most 0.8 eV. The larger ones among them had had about 50 to 65 starts on PET-MAD, where later ones have 112."], "first_starts_that_became_something_else_on_PET-MAD": {"[CH3][CH]([CH3])[N]1[C]2([CH3])[N]([CH]([CH3])[CH3])[Si]12[Cl]*": 17, "SiN(C(CH3)(NCH(CH3)2))(CH(CH3)2)* + Cl*": 8, "cyclo[C(CH3)N(CH(CH3)2)SiClN(CH(CH3)2)]*": 3, "iPr-amd* + SiCl*": 3, "others": 3}, "formation_energy_eV": {"reaction": "8 CH4(g) + 2 NH3(g) + SiH4(g) + HCl(g) → SiClN(C(CH3)(NCH(CH3)2))(CH(CH3)2)* + 13 H2(g)", "rev-vdW-DF2": 3.44, "r²SCAN+rVV10": 4.08, "optB88-vdW": 3.31, "RPBE": 7.48, "range": "4.17 eV, 91% of their mean size (0.77 eV without RPBE)", "signs": "agree"}, "in_rev-vdW-DF2": {"bonded": "C to 1 Si; N to 1 Si; Si to 1 Ni and 3 Si", "bonds_to_the_slab_Å": {"C5–Si(s)": [2.02], "N6–Si(s)": [1.74], "Si18–Si(s)": [2.39, 2.73, 2.8], "Si18–Ni(s)": [2.4]}, "own_bonds_Å": {"C1–C5": 1.53, "C5–N6": 1.48, "N6–C7": 1.48, "C7–C9": 1.53, "C7–C13": 1.53, "C5–N17": 1.47, "N17–Si18": 1.76, "Si18–Cl19": 2.13, "N17–C20": 1.49, "C20–C22": 1.53, "C20–C26": 1.53}, "bader_charge_e": -1.23, "bader_charges_e": {"C1": 0.01, "C5": 0.1, "N6": -1.39, "C7": 0.36, "C9": 0.02, "C13": 0.01, "N17": -1.37, "Si18": 1.42, "Cl19": -0.74, "C20": 0.35, "C22": 0.01, "C26": 0.02}, "work_function_eV": {"clean": 4.92, "with_it": 4.35}, "d_band_centre_of_the_bonded_atoms_when_clean_eV": -1.9, "largest_move_of_a_slab_atom_Å": 1.02, "poses_and_their_eV_above_it_on_the_structures_mesh": [["C to 1 Si; N to 1 Si; Si to 1 Ni and 3 Si", 0.0], ["C to 1 Si; N to 2 Si; Si to 1 Ni and 2 Si", 0.34], ["N to 1 Si; Si to 1 Ni and 3 Si", 0.39]], "structure_Å": "C1 0.00 0.00 2.33; H2 -0.58 0.93 2.41; H3 0.88 0.19 1.70; H4 0.38 -0.27 3.33; C5 -0.82 -1.14 1.72; N6 0.03 -2.35 1.66; C7 0.32 -3.05 2.92; H8 0.00 -2.36 3.73; C9 1.82 -3.31 3.10; H10 2.19 -4.04 2.36; H11 2.01 -3.73 4.10; H12 2.41 -2.39 2.99; C13 -0.49 -4.34 3.06; H14 -0.33 -4.80 4.05; H15 -0.18 -5.06 2.29; H16 -1.57 -4.14 2.94; N17 -2.12 -1.35 2.39; Si18 -3.33 -1.81 1.20; Cl19 -4.88 -2.72 2.34; C20 -2.40 -0.76 3.73; H21 -1.47 -0.27 4.04; C22 -3.47 0.33 3.66; H23 -3.59 0.80 4.65; H24 -3.20 1.10 2.93; H25 -4.45 -0.09 3.37; C26 -2.71 -1.81 4.80; H27 -2.76 -1.32 5.78; H28 -3.67 -2.31 4.62; H29 -1.93 -2.58 4.84; Si(s) -1.22 -0.62 -0.20; Si(s) 0.64 -2.74 0.07; Si(s) -5.33 -2.02 -0.65; Ni(s) -3.97 -0.06 -0.33; Si(s) -2.54 -3.53 -0.26"}, "notes_on_the_results": {"doubts": ["It moves an atom of the slab by 1.02 Å, so it doesn't simply lie on the face as that was cut."]}, "run_times": ["a search for a fragment's poses with the learned potential PET-MAD (149 atoms): 1,390 s on 16 vCPUs (AMD EPYC).", "relaxations with a learned potential, and not DFT (149 atoms): 43 s on one shared H100.", "rev-vdW-DF2 relaxation of a slab, 5 runs (120 to 149 atoms): 55 to 984 s each on 16 vCPUs (AMD EPYC).", "rev-vdW-DF2 single point on a slab, with a search for lower electronic states, 3 runs (120 to 149 atoms): 36 to 1,032 s each on 16 vCPUs (AMD EPYC, Intel Xeon).", "r²SCAN+rVV10 single point on a slab, with a search for lower electronic states, 2 runs (120 to 149 atoms): 214 to 892 s each on 16 vCPUs (AMD EPYC, Intel Xeon).", "optB88-vdW single point on a slab, with a search for lower electronic states, 2 runs (120 to 149 atoms): 69 to 112 s each on 16 vCPUs (AMD EPYC).", "RPBE single point on a slab, with a search for lower electronic states, 2 runs (120 to 149 atoms): 54 to 84 s each on 16 vCPUs (AMD EPYC).", "rev-vdW-DF2 force constants of an adsorbate by finite differences in the DFT code, 5 runs (149 atoms): 904 to 1,784 s each on 16 vCPUs (AMD EPYC, Intel Xeon)."]}